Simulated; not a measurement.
{"formula": "Cs3ZnF5", "space_group": "I4/mcm", "property": "spin–orbit splittings at the band edges", "method": {"name": "r²SCAN with spin–orbit coupling", "program": "dft", "known_error": "In our tests on 11 semiconductors with no atom heavier than tellurium, r²SCAN's split-off energies were typically 5% under the measured ones (in Carrier and Wei, arXiv:cond-mat/0403409), while its gaps are usually too narrow, and its spin splittings have had only one test against measurement (Sakano et al., arXiv:1205.3005)."}, "notes": ["The bands, and so the gap, were made self-consistent with spin–orbit coupling, with no atom moved.", "The crystal has an inversion, which with time reversal keeps every level twofold, so no band's spins are split.", "The remaining notes are on the crystal's structure and ground state.", "The gap of a halide in r²SCAN is typically 25 to 35% too narrow, by our tests."], "structure": {"cell": {"a": 7.97, "c": 12.597}, "sites": [["Cs", "4a", 0, 0, 0.25], ["Cs", "8h", 0.1761, 0.6761, 0], ["Zn", "4b", 0, 0.5, 0.25], ["F", "4c", 0, 0, 0], ["F", "16l", 0.1344, 0.6344, 0.3404]], "relaxed_in": "r²SCAN", "starting_structure": "a calculated one from the Alexandria database"}, "values": {"r²SCAN_gap_without_the_coupling_eV": 5.19, "r²SCAN_gap_with_the_coupling_eV": 5.19, "valence_top_at": "Γ", "conduction_bottom_at": "Γ", "valence_spin_splitting_meV": 0, "valence_spin_splitting_coefficient_α_eV_Å": 0, "conduction_spin_splitting_meV": 0, "conduction_spin_splitting_coefficient_α_eV_Å": 0}, "ground_state": {"method": "r²SCAN", "program": "dft", "energy_above_hull_meV_per_atom": 16, "magnetic_order": "none"}, "notes_on_the_results": {"notes": ["Without the coupling, the valence edge at Γ has three levels within 170 meV. With it, the second pair of levels there lies 2.4 meV lower than the first, and the third 177 meV lower. The closest fit to one threefold level has a split-off energy of 3.8 meV. That doesn't count as a value, since the fit misses one of the levels by 3.4 meV.", "Without the coupling, the conduction edge isn't a threefold level that lies clear of the other bands, so it gets no split-off energy."]}, "run_times": {"this_property": ["r²SCAN+SOC single point with band energies (18 atoms, 3×3×3 k-mesh, with a search for the band edges over many further k-points): 15 s on 16 vCPUs (Intel Xeon)."]}}